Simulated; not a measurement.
{"formula": "In3AlO6", "space_group": "R-3", "property": "phonon spectrum", "method": {"name": "harmonic phonons by finite displacements in r²SCAN", "program": "The DFT code for the forces and phonopy 4.13 for the interpolation, with our own scripts for the force constants and sums", "known_error": "In our tests of r²SCAN on insulators without moments, the highest optical frequency at Γ, without any longitudinal shift, was typically 1.3% from the measured one (91 crystals) and the entropy at 298 K 1.2% (62), with nine in ten within about 6 and 4%, but one soft polar mode was 30% too low."}, "notes": ["The force constants are from frozen waves at 4 distinct wavevectors, on a superlattice that is at least 12 Å across.", "The LO–TO splitting is from Born charges and ε∞ found by perturbation theory with r²SCAN.", "The sums over the modes are given whether or not the crystal survives to each temperature, and leave out anharmonicity and thermal expansion.", "An instability between the calculated wavevectors could be missed, as could a weak one to a uniform strain.", "The Debye temperature is that of a Debye spectrum with the same mean frequency, and can lie far from the usual one, which rests on the sound waves.", "The dispersion's lines are in the reciprocal axes of the conventional cell, and run from Γ up to the wave that doubles the primitive cell. A point with * is interpolated, which is least sure for the lowest branches, and can make a real mode imaginary. At ζ = 0 the longitudinal modes have their shift for that direction.", "Wavevectors q are in the reciprocal axes of the conventional cell.", "The remaining notes are on the crystal's structure and ground state.", "The gap of an oxide of Zn, Cd, In or tetravalent Sn in r²SCAN is often half the real one."], "structure": {"cell": {"a": 8.851, "c": 10.459}, "sites": [["In", "18f", 0.0422, 0.267, 0.2066], ["Al", "3a", 0, 0, 0], ["Al", "3b", 0, 0, 0.5], ["O", "18f", 0.0246, 0.1979, 0.4031], ["O", "18f", 0.0265, 0.1829, 0.8877]], "relaxed_in": "r²SCAN", "starting_structure": "a calculated one from the Alexandria database"}, "values": {"has_imaginary_modes": false, "highest_frequency_cm-1": 693, "optical_frequencies_at_gamma_cm-1": [114, 114, 120, 140, 144, 144, 153, 167, 167, 183, 183, 186, 214, 244, 244, 280, 280, 294, 294, 302, 314, 314, 316, 317, 338, 338, 360, 360, 368, 376, 414, 414, 418, 428, 428, 445, 445, 447, 462, 474, 474, 496, 496, 500, 500, 538, 559, 559, 564, 564, 602, 602, 627, 627, 642, 671, 688], "frequencies_at_zone_boundary_cm-1": {"q = (1/2, 0, 1/2)": [81, 87, 90, 98, 128, 129, 136, 140, 152, 155, 157, 160, 162, 168, 192, 195, 230, 234, 280, 288, 294, 298, 304, 311, 316, 319, 319, 337, 342, 344, 376, 378, 386, 397, 398, 405, 436, 441, 444, 450, 461, 462, 471, 496, 501, 505, 521, 521, 541, 551, 574, 580, 596, 612, 621, 633, 640, 657, 678, 690], "q = (0, 1/2, 1)": [97, 104, 110, 113, 116, 120, 122, 128, 143, 152, 160, 166, 174, 188, 195, 203, 209, 225, 280, 281, 294, 298, 301, 301, 313, 324, 324, 331, 337, 339, 366, 369, 391, 393, 399, 409, 422, 429, 452, 456, 458, 471, 473, 485, 485, 510, 516, 523, 553, 557, 584, 585, 596, 597, 622, 627, 644, 674, 677, 692], "q = (0, 0, 3/2)": [100, 100, 104, 104, 120, 130, 130, 133, 147, 159, 159, 173, 173, 182, 189, 208, 208, 224, 284, 286, 286, 295, 308, 308, 308, 314, 314, 329, 329, 332, 379, 379, 386, 386, 413, 416, 416, 422, 449, 449, 451, 460, 476, 476, 489, 489, 490, 552, 567, 567, 582, 584, 584, 626, 626, 639, 639, 644, 690, 693]}, "dispersion_cm-1": {"(ζ, 0, 0)": {"ζ = 0": [0, 0, 0, 114, 114, 120, 140, 144, 144, 153, 167, 168, 183, 183, 186, 214, 244, 244, 280, 280, 294, 302, 314, 315, 315, 316, 317, 338, 350, 360, 368, 371, 376, 414, 417, 418, 428, 428, 445, 447, 462, 474, 474, 484, 496, 500, 500, 538, 559, 559, 560, 564, 602, 602, 614, 627, 642, 671, 673, 688], "ζ = 3/4*": [92, 95, 98, 114, 119, 126, 135, 139, 148, 151, 159, 167, 171, 182, 185, 203, 217, 225, 280, 288, 291, 299, 300, 306, 312, 315, 321, 331, 337, 348, 371, 377, 390, 393, 398, 410, 424, 428, 447, 450, 464, 472, 477, 483, 485, 498, 512, 518, 551, 560, 584, 589, 601, 608, 616, 630, 646, 654, 686, 692], "ζ = 3/2": [97, 104, 110, 113, 116, 120, 122, 128, 143, 152, 160, 166, 174, 188, 195, 203, 209, 225, 280, 281, 294, 298, 301, 301, 313, 324, 324, 331, 337, 339, 366, 369, 391, 393, 399, 409, 422, 429, 452, 456, 458, 471, 473, 485, 485, 510, 516, 523, 553, 557, 584, 585, 596, 597, 622, 627, 644, 674, 677, 692]}, "(ζ, ζ, 0)": {"ζ = 0": [0, 0, 0, 114, 114, 120, 140, 144, 144, 153, 167, 168, 183, 183, 186, 214, 244, 244, 280, 280, 294, 302, 314, 315, 315, 316, 317, 338, 350, 360, 368, 371, 376, 414, 417, 418, 428, 428, 445, 447, 462, 474, 474, 484, 496, 500, 500, 538, 559, 559, 560, 564, 602, 602, 614, 627, 642, 671, 673, 688], "ζ = 1/3*": [77, 88, 110, 113, 119, 123, 129, 134, 146, 155, 155, 160, 170, 181, 190, 213, 218, 225, 281, 287, 289, 300, 301, 306, 310, 321, 327, 329, 339, 350, 366, 379, 382, 395, 399, 408, 427, 435, 443, 451, 463, 475, 477, 479, 487, 512, 516, 526, 548, 562, 572, 585, 594, 605, 621, 623, 647, 668, 677, 692], "ζ = 1/2": [97, 104, 110, 113, 116, 120, 122, 128, 143, 152, 160, 166, 174, 188, 195, 203, 209, 225, 280, 281, 294, 298, 301, 301, 313, 324, 324, 331, 337, 339, 366, 369, 391, 393, 399, 409, 422, 429, 452, 456, 458, 471, 473, 485, 485, 510, 516, 523, 553, 557, 584, 585, 596, 597, 622, 627, 644, 674, 677, 692]}, "(0, 0, ζ)": {"ζ = 0": [0, 0, 0, 114, 114, 121, 140, 144, 144, 153, 167, 167, 183, 183, 188, 214, 244, 244, 280, 280, 294, 294, 311, 315, 315, 317, 338, 338, 341, 360, 360, 368, 376, 414, 414, 423, 428, 428, 445, 445, 451, 462, 474, 496, 496, 500, 500, 535, 559, 559, 564, 564, 602, 602, 619, 627, 627, 671, 685, 688], "ζ = 3/4*": [72, 72, 118, 118, 119, 128, 139, 139, 144, 155, 155, 160, 174, 174, 175, 215, 226, 226, 283, 283, 294, 306, 306, 306, 314, 314, 323, 334, 334, 350, 369, 369, 396, 396, 401, 422, 422, 428, 451, 451, 458, 475, 479, 479, 488, 507, 507, 508, 548, 548, 586, 586, 612, 613, 613, 633, 633, 650, 689, 692], "ζ = 3/2": [100, 100, 104, 104, 120, 130, 130, 133, 147, 159, 159, 173, 173, 182, 189, 208, 208, 224, 284, 286, 286, 295, 308, 308, 308, 314, 314, 329, 329, 332, 379, 379, 386, 386, 413, 416, 416, 422, 449, 449, 451, 460, 476, 476, 489, 489, 490, 552, 567, 567, 582, 584, 584, 626, 626, 639, 639, 644, 690, 693]}}, "density_of_states": {"bin_width_cm-1": 40, "percent_of_modes": [0, 1, 6, 10, 7, 5, 1, 13, 7, 7, 6, 9, 6, 4, 5, 6, 4, 2]}, "mean_frequency_cm-1": 364, "mean_frequency_by_element_cm-1": {"In": 179, "Al": 397, "O": 452}, "debye_temperature_of_the_mean_frequency_K": 699, "widest_gap_cm-1": 33, "branch_groups": [{"branches": 18, "range_cm-1": [0, 244], "kinetic_energy_percent": {"In": 88}}, {"branches": 42, "range_cm-1": [277, 693], "kinetic_energy_percent": {"O": 82, "Al": 13}}], "zero_point_energy_meV_per_atom": 67.7, "vibrational_free_energy_meV_per_atom": {"50 K": 68, "100 K": 66, "200 K": 59, "298 K": 44, "600 K": -38, "1000 K": -202}, "vibrational_entropy_J_per_K_mol_atoms": {"50 K": 0.9, "100 K": 3.9, "200 K": 11.3, "298 K": 18.0, "600 K": 33.0, "1000 K": 45.1}, "isochoric_heat_capacity_J_per_K_mol_atoms": {"50 K": 2.3, "100 K": 6.9, "200 K": 14.7, "298 K": 19.0, "600 K": 23.1, "1000 K": 24.3}, "isochoric_specific_heat_at_298_K_J_per_g_K": 0.405, "mean_on_site_force_constant_N_per_m": {"In": 275, "Al": 275, "O": 210}, "rms_displacement_along_one_axis_at_298_K_Å": {"In": 0.061, "Al": 0.063, "O": 0.071}, "rms_displacement_along_one_axis_at_0_K_Å": {"In": 0.032, "Al": 0.043, "O": 0.052}, "rms_displacement_by_axis_at_298_K_Å": {"In": {"c": 0.063, "perpendicular to c": 0.06}, "Al": {"c": 0.064, "perpendicular to c": 0.062}, "O": {"c": 0.073, "perpendicular to c": 0.07}}}, "ground_state": {"method": "r²SCAN", "program": "dft", "energy_above_hull_meV_per_atom": 25, "magnetic_order": "none"}, "notes_on_the_results": {"notes": ["The optical frequencies at Γ are without the shift of the longitudinal modes, which takes none above the highest.", "The zone's boundary is listed only where a wave doubles the cell. The softest mode there has 82% of its kinetic energy on In and 14% on O. In moves furthest."]}, "run_times": {"this_property": ["r²SCAN single point (20 atoms, 128 k-points): 21 s on 4 vCPUs (AMD EPYC).", "r²SCAN single point, 95 runs: from 12 s (20 atoms, 128 k-points) to 80 s (40 atoms, 64 k-points) on 16 vCPUs, summing to 50 min.", "r²SCAN DFPT permittivity and Born charges with their ground state (20 atoms, 81 k-points, further k-points of its own for the field's response): 4 s on one H100 GPU.", "phonopy, phonon spectrum and thermal properties from given force constants (20 atoms): 12 s on 4 vCPUs (Intel Xeon).", "phonopy, phonon density of states from given force constants (20 atoms): 4 s on 4 vCPUs (Intel Xeon).", "phonopy, phonon dispersion from given force constants (20 atoms): 2 s on 4 vCPUs (Intel Xeon).", "Together these used 13 vCPU-hours and 4 s of an H100."]}}